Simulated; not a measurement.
{"molecule": "Ge(OEt)4", "what": "The cross section and rate for the ionisation of tetraethoxygermane by electrons, with its polarisability, in the gas", "formula": "C8H20GeO4", "ligands": {"OEt": "ethoxo"}, "about": "Each species is calculated as one molecule in vacuum, in its lowest form found. Molecules are chosen to fill series, and some have never been made.", "series": ["The ions of M(OEt)4, in the gas", "The ions of GeX4, in the gas", "The ions of GeCl₄₋ₙ(OEt)ₙ, in the gas", "The ions of Ge(OEt)ₙ, in the gas"], "method": {"structure": "The lowest form found of the neutral, a singlet, from starts that the learned potential OrbMol-v2 proposed. It was relaxed in ωB97X-D3(BJ), in PySCF.", "cross_section": "The binary-encounter-Bethe (BEB) model of Kim and Rudd (Phys. Rev. A 50, 3954), a formula with no fitted constant, on the binding and kinetic energies of Hartree–Fock orbitals from PySCF 2.15.1. Those are in def2-TZVP. The level with the largest share (95%) of the orbital that ωB97X-D3(BJ)'s ion lacks is moved to ωB97M-V's vertical ionisation energy, as is any that lies above that, and the others keep Hartree–Fock's energies, which are often too deep. The rates depend strongly on those levels, so they're rougher than the peak. It's the total over all the ions that a collision gives, but leaves out excitation followed by autoionisation. Orbitals of like energies are listed together. Atoms beyond Ne have that basis uncontracted, and SBKJC core potentials, after Huo and Kim (Chem. Phys. Lett. 319, 576). Ionisation from those cores is left out.", "on_G₀W₀'s_levels": "The same sum, on ωB97X-D3(BJ)'s orbitals in that basis, with their binding energies from PySCF's G₀W₀ (density-fitted, by analytic continuation), and with no level moved. Each estimates a band of the photoelectron spectrum, without spin–orbit coupling, though beyond about 20 eV a real band often breaks up into satellites. Levels that DFT puts deeper than 40 eV only keep DFT's energies, and are marked so. A level's make-up is Löwdin's, in the free atoms' orbitals.", "dipole_and_polarisability": "ωB97M-V without its VV10 term, in PySCF, with all electrons in x2c-TZVPPall and diffuse functions. The polarisability is the electronic part alone, from the dipole in small static fields."}, "checks_against_measurements": ["On 13 measured peak cross sections of main-group molecules (etchants, CO2 and halides of Si, Ga, Ge and Sn), BEB on Hartree–Fock's levels is off by a mean of 1.54 Å² (20.6%), and it misses the limits that were set beforehand (20% in values, 50% in their differences, and 85% of those with the right sign). Its mean signed error is -9.8%, and its largest is 3.71 Å². Its differences between related molecules are 38% off, and 10 of the 11 that are clearly not zero have the right sign. On those 13, BEB on G₀W₀'s levels is off by 22.7%, and misses the limits too. On 7 more (alcohols, oxides of nitrogen and C2H2), which are too few to judge, the two are off by 12.5% and 20.6%, or 16.1% and 19.5% with a rough value for SiMe4.", "The rates, and the cross sections away from the peak, aren't checked.", "On 240 measured photoelectron bands up to 20 eV, of 50 small closed-shell molecules with no metal (matched in order), G₀W₀ is off by a mean of 0.24 eV (1.6%) and at most 1.0 eV, which passes the limit of 3% that was set beforehand. On 58 measured first bands of closed shells, many with heavy atoms, G₀W₀ is off by a mean of 0.15 eV (1.3%) and at most 0.5 eV, which passes the limit of 3% that was set beforehand. Radicals' aren't checked.", "On 16 measured polarisabilities (of hydrides, halides, three metallocenes and OsO4), ωB97M-V is off by a mean of 0.31 Å³ (3.6%), which passes the limit of 6% that was set beforehand, as do its trends. It had no case like this one, so this counts as unchecked."], "vertical_ionisation_energy_eV": {"ωB97M-V": 10.0, "PBE0-D3(BJ)": 9.42, "r²SCAN-D4": 8.91, "B2GP-PLYP-D3(BJ)": 9.88}, "Hartree–Fock_orbitals_[binding_eV,kinetic_eV,electrons]": [[11.8, 53.3, 6, "moved to the ionisation energy"], [12.1, 50.6, 2], [12.4, 43.8, 4], [12.9, 45.5, 2], [13.0, 39.7, 2], [14.0, 36.8, 4], [14.4, 34.0, 6], [14.4, 35.6, 4], [14.8, 36.1, 2], [15.8, 42.2, 4], [16.4, 44.1, 2], [16.8, 36.5, 10], [17.7, 32.1, 2], [18.2, 34.5, 4], [19.6, 38.5, 2], [22.6, 38.9, 6], [23.4, 36.4, 2], [27.3, 39.1, 8], [36.0, 69.7, 6], [37.0, 63.8, 2], [306.0, 436.0, 16], [559.2, 794.4, 8]], "BEB_cross_section_Å²": {"10 eV": 0.00105, "12 eV": 0.582, "15 eV": 2.46, "20 eV": 8.26, "30 eV": 18.0, "50 eV": 27.0, "70 eV": 29.5, "100 eV": 29.4, "200 eV": 24.1, "500 eV": 14.4, "1000 eV": 8.82}, "its_peak": {"eV": 82, "Å²": 29.8}, "BEB_rate_coefficient_for_Maxwellian_electrons_m³_per_s": {"kT = 2 eV": {"value": 4.1e-16, "with_the_methods'_highest_and_lowest_ionisation_energies": [4.1e-16, 6.8e-16]}, "kT = 3 eV": {"value": 3.9e-15, "with_the_methods'_highest_and_lowest_ionisation_energies": [3.9e-15, 5.2e-15]}, "kT = 5 eV": {"value": 3e-14, "with_the_methods'_highest_and_lowest_ionisation_energies": [3e-14, 3.4e-14]}, "kT = 10 eV": {"value": 1.8e-13, "with_the_methods'_highest_and_lowest_ionisation_energies": [1.8e-13, 1.9e-13]}}, "on_G₀W₀'s_levels": {"G₀W₀_levels_[binding_eV,kinetic_eV,electrons,make-up]": [[10.4, 57.9, 6, "69% O 2p"], [10.6, 55.1, 2, "67% O 2p"], [11.3, 48.8, 4, "51% O 2p, 25% H 1s"], [11.6, 48.4, 2, "46% O 2p, 30% C 2p"], [12.0, 45.1, 2, "35% O 2p, 33% C 2p"], [13.1, 37.7, 6, "42% C 2p, 32% H 1s"], [13.5, 33.5, 8, "48% C 2p, 33% H 1s"], [13.8, 32.5, 2, "55% C 2p, 30% H 1s"], [14.4, 40.1, 4, "58% C 2p, 27% O 2p"], [14.9, 40.9, 2, "43% C 2p, 37% O 2p"], [15.1, 36.6, 2, "50% C 2p, 25% O 2p"], [15.5, 40.9, 2, "43% C 2p, 34% O 2p"], [15.6, 31.6, 2, "55% C 2p, 24% H 1s"], [15.6, 35.7, 4, "51% C 2p, 23% O 2p"], [16.3, 30.5, 2, "53% C 2p, 21% H 1s"], [16.6, 34.3, 4, "43% C 2p, 31% O 2p"], [17.8, 38.6, 2, "31% C 2p, 27% O 2p"], [20.3, 40.4, 6, "32% C 2s, 30% H 1s"], [21.0, 37.2, 2, "27% C 2s, 26% O 2p"], [24.0, 40.5, 8, "51% C 2s, 26% H 1s"], [30.4, 69.7, 6, "64% O 2s"], [31.3, 62.6, 2, "62% O 2s"], [280.0, 435.5, 16, "99% C 1s", "DFT's"], [522.8, 793.8, 8, "100% O 1s", "DFT's"]], "BEB_cross_section_Å²": {"12 eV": 0.639, "15 eV": 3.39, "20 eV": 10.5, "30 eV": 21.4, "50 eV": 31.0, "70 eV": 33.4, "100 eV": 32.9, "200 eV": 26.7, "500 eV": 15.9, "1000 eV": 9.67}, "its_peak": {"eV": 79, "Å²": 33.5}, "BEB_rate_coefficient_for_Maxwellian_electrons_m³_per_s": {"kT = 2 eV": 5.1e-16, "kT = 3 eV": 4.9e-15, "kT = 5 eV": 3.7e-14, "kT = 10 eV": 2.1e-13}, "agreement": "Its first level, at 10.36 eV, is 4% above ωB97M-V's vertical ionisation energy. Its peak is 13% above that on Hartree–Fock's levels, and its rate at kT = 3 eV is 26% above theirs."}, "in_ωB97M-V": {"dipole_moment_D": 0.03, "mean_polarisability_Å³": 21.1}, "atoms_in_ωB97X-D3(BJ)_Å": "Ge 0.000 0.000 0.000; C -2.007 -2.196 -1.467; C -0.773 -2.566 -0.659; O 0.249 -1.571 -0.742; H -2.480 -1.282 -1.075; H -1.740 -2.017 -2.520; H -2.749 -3.009 -1.428; H -1.045 -2.738 0.397; H -0.324 -3.495 -1.045; C -0.117 0.978 -3.181; C -0.410 1.873 -1.986; O -0.980 1.149 -0.895; H 0.268 1.576 -4.023; H -1.030 0.459 -3.508; H 0.639 0.216 -2.930; H 0.508 2.388 -1.658; H -1.149 2.645 -2.257; C 2.639 -0.624 1.895; C 2.718 -0.089 0.474; O 1.593 0.724 0.136; H 1.773 -1.294 2.021; H 2.539 0.203 2.615; H 3.549 -1.195 2.141; H 3.604 0.555 0.354; H 2.808 -0.922 -0.244; C -0.593 1.810 2.712; C -1.546 0.764 2.155; O -0.858 -0.303 1.501; H 0.130 1.347 3.402; H -1.152 2.586 3.259; H -0.027 2.302 1.904; H -2.124 0.298 2.969; H -2.263 1.232 1.459", "run_times": ["ωB97X-D3(BJ) relaxations of a neutral species, with its vibrations, and its single points in four functionals and with spin–orbit coupling, and its ions at that structure, its Hartree–Fock orbitals and its dipole in small fields, in PySCF (33 atoms): 3,408 s on 16 vCPUs (AMD EPYC).", "ωB97X-D3(BJ) single points of a neutral and its cation, with the neutral's Hartree–Fock orbitals and G0W0 levels, in PySCF (33 atoms): 830 s on 16 vCPUs (Intel Xeon)."]}